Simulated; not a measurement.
{"guest": "Pd", "face": "Ru(10-11)", "about": "Pd in place of Ru, from the face inwards. That bears on whether it gathers at the face of a growing film of Ru, or is buried in it. The face was cut from the crystal with a = 2.71, c = 4.28 Å.", "method": "Plane-wave PAW DFT in VASP 6.6.1, with its usual datasets at 450 eV. rev-vdW-DF2 made the structures, from the proposals of the learned potential PET-MAD. RPBE, BEEF-vdW and r²SCAN+rVV10 are single points on those, with all lengths scaled to each one's own lattice. The face is an ideal one, in a small cell with no other defect, and energies are electronic unless they say otherwise. The slab is Ru60, 10.5 Å thick with its lowest 20 atoms held, in a cell of 0.66 nm² by 24.1 Å. Its k-mesh is 3×3 for structures and 4×4 shifted for energies, which are extrapolated from a Gaussian smearing of 0.2 eV, and have a dipole correction. The slab's runs have no spin, and each state was tested for a magnet from one start in rev-vdW-DF2. Against rev-vdW-DF2's, lengths are +0.9% in RPBE, +0.8% in BEEF-vdW, -0.3% in r²SCAN+rVV10. The guest is counted from solid Pd, and the atom that it replaces from solid Ru.", "search": "One Ru atom was replaced in each of 4 of its planes. At each site, PET-MAD relaxed 32 starts up to 1.5 Å off the site, and DFT the lowest one or two that stayed within 2.4 Å of it and left the other atoms on theirs. Any structure in which whole planes of the film had slid was set aside, even if lower, since these values are for the unfaulted film. The guest may be lower between the atoms, on top of the face, or where a neighbour has filled the site, none of which is sought here, and nor is any barrier.", "known_errors": ["Our check against measurements, mostly quoted ones, had only lone atoms in pure metals, with no halogen and only two on a lattice site. It added the interstitials' zero-point energies. For the deepest H's energy against the enthalpy of solution in the bulk, in 14 cases (H), rev-vdW-DF2 was off by a mean 0.11 eV (24% of their mean size), and by 21% in the changes between them, which met our mark. The first figure is 42% in RPBE, 52% in BEEF-vdW and 23% in r²SCAN+rVV10. For the face's state against the deepest, beside the enthalpy of segregation, in 15 cases (C, S, Si and H), rev-vdW-DF2 was off by a mean 0.29 eV (23% of their mean size), and by 56% in the changes between them, which missed our mark. The first figure is 25% in RPBE, 25% in BEEF-vdW and 30% in r²SCAN+rVV10. Those on a lattice site were off by 0.70 eV (50%) and 0.75 eV (79%), against measurements that we had marked beforehand as weak.", "In random samples, the differences between a case's states and tops moved by a mean 0.01 eV (1% of their mean size) and at most 0.10 eV, in 174 cases, with two more k-points each way in rev-vdW-DF2. Lone atoms' formation energies then moved by a mean 0.01 eV (1% of their mean size) and at most 0.14 eV, in 171 cases. The Bader charges' grid wasn't tested.", "Our DFT code, a second code with its own datasets, differed on the energies between states and tops by a mean 0.02 eV (1% of their mean size) and at most 0.14 eV, in 122 cases, and in r²SCAN+rVV10 by a mean 0.02 eV (1% of their mean size) and at most 0.15 eV, in 122 cases. It didn't repeat the formation energies.", "On lattice sites, a larger slab moved those differences in rev-vdW-DF2 by a mean 0.11 eV (13% of their mean size) and at most 0.53 eV, in 18 cases, and the formation energies by a mean 0.09 eV (5% of their mean size) and at most 0.59 eV, in 20 cases.", "Between the atoms, a larger slab moved those differences in rev-vdW-DF2 by a mean 0.08 eV (4% of their mean size) and at most 0.37 eV, in 9 cases, and the formation energies by a mean 0.05 eV (4% of their mean size) and at most 0.20 eV, in 9 cases.", "With three times the starts, on the same potential, 1 of 119 states and 1 of 15 tops were new or over 0.05 eV lower."], "sites": [{"site_under_the_outermost_atoms_Å": 0.0, "the_guest_lies": "in the site", "formation_energy_eV": {"rev-vdW-DF2": -0.51, "RPBE": -0.5, "BEEF-vdW": -0.48, "r²SCAN+rVV10": -0.5, "range": "0.03 eV, 6% of their mean size", "signs": "agree"}, "energy_over_that_at_4.4_Å_eV": {"rev-vdW-DF2": -1.02, "RPBE": -1.03, "BEEF-vdW": -1.06, "r²SCAN+rVV10": -1.05, "range": "0.04 eV, 4% of their mean size", "signs": "agree"}, "in_rev-vdW-DF2": {"move_off_the_site_Å": 0.16, "height_over_the_clean_face's_outermost_atoms_Å": 0.15, "nearest_neighbours_Å": {"Ru": [2.69, 2.7, 2.7, 2.71, 2.75, 2.75, 2.75, 2.75]}, "bader_charge_e": -0.26, "largest_move_of_a_film_atom_Å": 0.06, "it_and_its_neighbours_Å": "Pd 0.00 0.00 0.15; Ru 1.55 2.15 -0.29; Ru -2.44 -1.07 -0.30; Ru -0.24 -2.65 -0.30; Ru -0.69 -0.97 -2.28; Ru -0.48 1.67 -1.98; Ru 1.73 0.08 -1.98; Ru -2.27 1.55 0.00; Ru 2.19 -1.66 0.00"}}, {"site_under_the_outermost_atoms_Å": 0.3, "the_guest_lies": "in the site", "formation_energy_eV": {"rev-vdW-DF2": -0.34, "RPBE": -0.32, "BEEF-vdW": -0.3, "r²SCAN+rVV10": -0.33, "range": "0.04 eV, 12% of their mean size", "signs": "agree"}, "energy_over_that_at_4.4_Å_eV": {"rev-vdW-DF2": -0.85, "RPBE": -0.86, "BEEF-vdW": -0.88, "r²SCAN+rVV10": -0.88, "range": "0.03 eV, 3% of their mean size", "signs": "agree"}, "in_rev-vdW-DF2": {"move_off_the_site_Å": 0.15, "height_over_the_clean_face's_outermost_atoms_Å": -0.15, "nearest_neighbours_Å": {"Ru": [2.66, 2.66, 2.68, 2.72, 2.72, 2.74, 2.74, 2.78, 2.78]}, "bader_charge_e": -0.28, "largest_move_of_a_film_atom_Å": 0.05, "it_and_its_neighbours_Å": "Pd 0.00 0.00 -0.15; Ru 0.24 2.64 0.00; Ru 2.43 1.07 0.00; Ru -1.56 -2.17 -0.01; Ru 0.21 -2.02 -1.96; Ru -1.98 -0.44 -1.96; Ru -2.19 1.64 -0.30; Ru 2.25 -1.55 -0.30; Ru 1.77 0.13 -2.29; Ru -0.44 1.72 -2.29"}}, {"site_under_the_outermost_atoms_Å": 2.3, "the_guest_lies": "in the site", "formation_energy_eV": {"rev-vdW-DF2": 0.82, "RPBE": 0.86, "BEEF-vdW": 0.89, "r²SCAN+rVV10": 0.89, "range": "0.07 eV, 8% of their mean size", "signs": "agree"}, "energy_over_that_at_4.4_Å_eV": {"rev-vdW-DF2": 0.31, "RPBE": 0.32, "BEEF-vdW": 0.31, "r²SCAN+rVV10": 0.34, "range": "0.03 eV, 9% of their mean size", "signs": "agree"}, "in_rev-vdW-DF2": {"move_off_the_site_Å": 0.04, "height_over_the_clean_face's_outermost_atoms_Å": -2.31, "nearest_neighbours_Å": {"Ru": [2.6, 2.67, 2.67, 2.68, 2.68, 2.68, 2.68, 2.68, 2.73, 2.73, 2.73, 2.73]}, "bader_charge_e": -0.22, "largest_move_of_a_film_atom_Å": 0.04, "it_and_its_neighbours_Å": "Pd 0.00 0.00 -2.31; Ru 0.67 0.93 0.02; Ru 0.23 -2.02 -4.04; Ru -1.98 -0.43 -4.04; Ru 0.22 2.64 -1.93; Ru 2.43 1.05 -1.93; Ru -1.74 -0.10 -0.27; Ru 0.46 -1.68 -0.27; Ru -1.55 -2.16 -1.96; Ru 1.78 0.13 -4.38; Ru -0.44 1.73 -4.38; Ru -2.22 1.60 -2.28; Ru 2.22 -1.60 -2.28"}}, {"site_under_the_outermost_atoms_Å": 4.4, "the_guest_lies": "in the site", "formation_energy_eV": {"rev-vdW-DF2": 0.51, "RPBE": 0.54, "BEEF-vdW": 0.58, "r²SCAN+rVV10": 0.55, "range": "0.07 eV, 13% of their mean size", "signs": "agree"}, "in_rev-vdW-DF2": {"move_off_the_site_Å": 0.01, "height_over_the_clean_face's_outermost_atoms_Å": -4.36, "nearest_neighbours_Å": {"Ru": [2.68, 2.68, 2.68, 2.68, 2.68, 2.7, 2.73, 2.73, 2.73, 2.73, 2.75, 2.75]}, "bader_charge_e": -0.26, "largest_move_of_a_film_atom_Å": 0.06, "it_and_its_neighbours_Å": "Pd 0.00 0.00 -4.36; Ru 0.22 -2.03 -6.09; Ru -1.99 -0.44 -6.09; Ru 0.22 2.65 -4.01; Ru 2.44 1.05 -4.01; Ru -1.55 -2.16 -4.03; Ru 0.67 0.93 -1.91; Ru 1.77 0.12 -6.43; Ru -2.21 1.60 -4.37; Ru -0.45 1.72 -6.43; Ru 2.22 -1.59 -4.37; Ru -1.77 -0.13 -2.25; Ru 0.44 -1.72 -2.26"}}], "run_times": ["rev-vdW-DF2 single points on a crystal at several volumes in VASP, 2 runs (1 to 2 atoms): 370 to 374 s each on 16 vCPUs (AMD EPYC).", "RPBE single points on a crystal at several volumes in VASP, 2 runs (1 to 2 atoms): 25 to 45 s each on 16 vCPUs (AMD EPYC).", "BEEF-vdW single points on a crystal at several volumes in VASP, 2 runs (1 to 2 atoms): 225 to 384 s each on 16 vCPUs (AMD EPYC, Intel Xeon).", "r²SCAN+rVV10 single points on a crystal at several volumes in VASP, 2 runs (1 to 2 atoms): 84 to 132 s each on 16 vCPUs (AMD EPYC).", "a search with the learned potential PET-MAD, 5 runs (60 atoms): 32 to 63 s each on 16 vCPUs (AMD EPYC, Intel Xeon).", "rev-vdW-DF2 relaxation of a slab in VASP, with the learned potential PET-MAD choosing the steps, 6 runs (60 atoms): 938 to 1,602 s each on 16 vCPUs (AMD EPYC, Intel Xeon).", "rev-vdW-DF2 single point on a slab in VASP, with Bader's charges by critic2, 5 runs (60 atoms): 678 to 1,620 s each on 16 vCPUs (AMD EPYC, Intel Xeon).", "RPBE, BEEF-vdW and r²SCAN+rVV10 single points on a slab in VASP, 5 runs (60 atoms): 2,677 to 4,586 s each on 16 vCPUs (AMD EPYC, Intel Xeon).", "rev-vdW-DF2 test for spin in VASP, 5 runs (60 atoms): 2,128 to 4,131 s each on 16 vCPUs (AMD EPYC, Intel Xeon)."]}